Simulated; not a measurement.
{"material": "amorphous Zr₀.₉Mg₀.₁O₁.₉ on 4H-SiC", "family": "amorphous insulators on GaN and silicon carbide", "design": {"channel": "4H-SiC", "host": "Zr", "guest": "Mg", "share": 0.1, "nitrogen": 0}, "what": "one periodic stack of amorphous Zr₀.₉Mg₀.₁O₁.₉ and 4H-SiC(0001), with two interfaces", "formula": "Mg3Zr29C120H24O73Si120", "method": "Quenched from the melt with the learned potential PET-MAD, and partly relaxed in r²SCAN with the channel's inner planes held. The barriers use this stack's line-up, HSE06 edges for the channel, and dielectric-dependent PBE0 edges for the vibrating glass. The channel is two mirrored halves, whose backs are capped with hydrogen and face each other across a gap.", "check_against_measurements": {"summary": "Barriers for holes were compared with 18 photoemission values from three groups, mostly of simple oxides on GaN. A change of insulator within one group's values was 0.63 eV off, against 1.03 eV for predicting no change, but among the metal oxides alone it was hardly better than predicting no change. Barriers for electrons failed the same check (1.6 eV off, no better than no change), and oxynitrides, the interface's own dipole and the other properties are unchecked.", "properties": {"barrier for holes": {"bar": "missed, with an error in a change of 0.63 eV, where 0.5 was allowed and predicting no change gives 1.03", "least_change_taken_as_resolved": "0.65 eV"}}, "failed": {"barrier for electrons": "an error in a change of 1.63 eV, against a bar of 0.50 and 1.60 for predicting no change"}}, "known_limit": "Against 12 measured cases on GaN and SiC, ten of this method's conduction edges were within about 0.8 eV, as often high as low. MgO's was about 3 eV too low, and that of an oxide of Al and Ti 1.5 eV too high. So a change in the barrier for electrons between insulators was no better than predicting none.", "caveats": ["By our own rule, a cell is partly crystallised if its cations' strongest Bragg peak is over half a perfect crystal's. Glassy ones have 0.15 to 0.4 of it, and some lie between.", "The hybrid's gaps of these glasses can miss those of real films by about 2 eV either way. Silica's is 9.9 eV against a measured 8.9 (Afanas'ev and Stesmans, 2000), and MgO's barriers on GaN are 2.3 eV for holes and 0.1 for electrons, against a measured 1.2 and 2.8 (Supardan and colleagues, 2019)."], "quench_ps": 13.8, "partly_crystallised": false, "strongest_bragg_peak_of_the_cations": 0.342, "barriers_ev": {"electrons": 0.459, "holes": 1.924}, "r2scan_gap_at_one_k_point_ev": 1.564, "largest_force_left_ev_angstrom": 0.241, "structure_from_learned_potential": {"lattice_angstrom": [[9.228, 5.328, 0.0], [-9.228, 5.328, 0.0], [0.0, 0.0, 43.634]], "sites_fractional": [["Si", 0.9985, 0.505, 0.6272], ["Si", 0.1691, 0.8401, 0.6292], ["Si", 0.9929, 0.0035, 0.629], ["Si", 0.1652, 0.341, 0.6294], ["Si", 0.3326, 0.6749, 0.6276], ["Si", 0.3314, 0.1733, 0.6298], ["Si", 0.4956, 0.5031, 0.6275], ["Si", 0.6627, 0.8388, 0.6278], ["Si", 0.5, 0.0086, 0.6268], ["Si", 0.6627, 0.3406, 0.6302], ["Si", 0.8355, 0.6728, 0.6304], ["Si", 0.8334, 0.1764, 0.6286], ["C", 0.1658, 0.6727, 0.6137], ["C", 0.3315, 0.0071, 0.614], ["C", 0.1637, 0.1715, 0.6154], ["C", 0.3308, 0.5057, 0.6138], ["C", 0.498, 0.839, 0.6129], ["C", 0.4968, 0.3368, 0.6139], ["C", 0.6665, 0.6708, 0.6153], ["C", 0.8299, 0.0061, 0.6138], ["C", 0.6677, 0.1761, 0.6143], ["C", 0.8305, 0.5046, 0.6146], ["C", 0.0003, 0.8389, 0.6149], ["C", 0.0002, 0.3385, 0.6136], ["Si", 0.1666, 0.6679, 0.5704], ["Si", 0.3325, 0.0013, 0.5706], ["Si", 0.1662, 0.1674, 0.5712], ["Si", 0.3325, 0.5006, 0.5704], ["Si", 0.4996, 0.8341, 0.5701], ["Si", 0.4994, 0.3334, 0.5707], ["Si", 0.6671, 0.6673, 0.571], ["Si", 0.8328, 0.0013, 0.5706], ["Si", 0.6672, 0.1688, 0.5707], ["Si", 0.8323, 0.5007, 0.5709], ["Si", 0.0001, 0.8342, 0.5711], ["Si", 0.0001, 0.3338, 0.5704], ["C", 0.1667, 0.5, 0.556], ["C", 0.3333, 0.8333, 0.556], ["C", 0.1667, 1.0, 0.556], ["C", 0.3333, 0.3333, 0.556], ["C", 0.5, 0.6667, 0.556], ["C", 0.5, 0.1667, 0.556], ["C", 0.6667, 0.5, 0.556], ["C", 0.8333, 0.8333, 0.556], ["C", 0.6667, 1.0, 0.556], ["C", 0.8333, 0.3333, 0.556], ["C", 0.0, 0.6667, 0.556], ["C", 0.0, 0.1667, 0.556], ["Si", 0.1667, 0.5, 0.5126], ["Si", 0.3333, 0.8333, 0.5126], ["Si", 0.1667, 1.0, 0.5126], ["Si", 0.3333, 0.3333, 0.5126], ["Si", 0.5, 0.6667, 0.5126], ["Si", 0.5, 0.1667, 0.5126], ["Si", 0.6667, 0.5, 0.5126], ["Si", 0.8333, 0.8333, 0.5126], ["Si", 0.6667, 1.0, 0.5126], ["Si", 0.8333, 0.3333, 0.5126], ["Si", 0.0, 0.6667, 0.5126], ["Si", 0.0, 0.1667, 0.5126], ["C", 0.1667, 0.6667, 0.4982], ["C", 0.3333, 0.0, 0.4982], ["C", 0.1667, 0.1667, 0.4982], ["C", 0.3333, 0.5, 0.4982], ["C", 0.5, 0.8333, 0.4982], ["C", 0.5, 0.3333, 0.4982], ["C", 0.6667, 0.6667, 0.4982], ["C", 0.8333, 0.0, 0.4982], ["C", 0.6667, 0.1667, 0.4982], ["C", 0.8333, 0.5, 0.4982], ["C", 0.0, 0.8333, 0.4982], ["C", 0.0, 0.3333, 0.4982], ["Si", 0.1667, 0.6667, 0.4549], ["Si", 0.3333, 0.0, 0.4549], ["Si", 0.1667, 0.1667, 0.4549], ["Si", 0.3333, 0.5, 0.4549], ["Si", 0.5, 0.8333, 0.4549], ["Si", 0.5, 0.3333, 0.4549], ["Si", 0.6667, 0.6667, 0.4549], ["Si", 0.8333, 0.0, 0.4549], ["Si", 0.6667, 0.1667, 0.4549], ["Si", 0.8333, 0.5, 0.4549], ["Si", 0.0, 0.8333, 0.4549], ["Si", 0.0, 0.3333, 0.4549], ["C", 1.0, 0.5, 0.4406], ["C", 0.1667, 0.8333, 0.4406], ["C", 0.0, 0.0, 0.4406], ["C", 0.1667, 0.3333, 0.4406], ["C", 0.3333, 0.6667, 0.4406], ["C", 0.3333, 0.1667, 0.4406], ["C", 0.5, 0.5, 0.4406], ["C", 0.6667, 0.8333, 0.4406], ["C", 0.5, 1.0, 0.4406], ["C", 0.6667, 0.3333, 0.4406], ["C", 0.8333, 0.6667, 0.4406], ["C", 0.8333, 0.1667, 0.4406], ["Si", 1.0, 0.5, 0.3972], ["Si", 0.1667, 0.8333, 0.3972], ["Si", 0.0, 0.0, 0.3972], ["Si", 0.1667, 0.3333, 0.3972], ["Si", 0.3333, 0.6667, 0.3972], ["Si", 0.3333, 0.1667, 0.3972], ["Si", 0.5, 0.5, 0.3972], ["Si", 0.6667, 0.8333, 0.3972], ["Si", 0.5, 1.0, 0.3972], ["Si", 0.6667, 0.3333, 0.3972], ["Si", 0.8333, 0.6667, 0.3972], ["Si", 0.8333, 0.1667, 0.3972], ["C", 0.1667, 0.6667, 0.3828], ["C", 0.3333, 0.0, 0.3828], ["C", 0.1667, 0.1667, 0.3828], ["C", 0.3333, 0.5, 0.3828], ["C", 0.5, 0.8333, 0.3828], ["C", 0.5, 0.3333, 0.3828], ["C", 0.6667, 0.6667, 0.3828], ["C", 0.8333, 0.0, 0.3828], ["C", 0.6667, 0.1667, 0.3828], ["C", 0.8333, 0.5, 0.3828], ["C", 0.0, 0.8333, 0.3828], ["C", 0.0, 0.3333, 0.3828], ["H", 0.1667, 0.6667, 0.3583], ["H", 0.3333, 0.0, 0.3583], ["H", 0.1667, 0.1667, 0.3583], ["H", 0.3333, 0.5, 0.3583], ["H", 0.5, 0.8333, 0.3583], ["H", 0.5, 0.3333, 0.3583], ["H", 0.6667, 0.6667, 0.3583], ["H", 0.8333, 0.0, 0.3583], ["H", 0.6667, 0.1667, 0.3583], ["H", 0.8333, 0.5, 0.3583], ["H", 0.0, 0.8333, 0.3583], ["H", 0.0, 0.3333, 0.3583], ["Si", 0.0027, 0.5064, 0.9975], ["Si", 0.1691, 0.8364, 0.0008], ["Si", 0.0023, 0.9978, 0.9985], ["Si", 0.1724, 0.3365, 0.9993], ["Si", 0.3358, 0.6674, 0.0011], ["Si", 0.3337, 0.164, 0.0001], ["Si", 0.4998, 0.4978, 0.0001], ["Si", 0.6616, 0.8325, 0.9988], ["Si", 0.4985, 0.9984, 0.9996], ["Si", 0.672, 0.3434, 0.9981], ["Si", 0.8348, 0.6718, 0.0005], ["Si", 0.8343, 0.1681, 0.0071], ["C", 0.1675, 0.667, 0.0141], ["C", 0.3361, 0.0013, 0.0152], ["C", 0.1663, 0.1671, 0.0136], ["C", 0.3343, 0.5003, 0.0152], ["C", 0.5008, 0.835, 0.015], ["C", 0.5018, 0.3318, 0.0142], ["C", 0.6659, 0.6686, 0.014], ["C", 0.8337, 0.9995, 0.0129], ["C", 0.6674, 0.1704, 0.0127], ["C", 0.8378, 0.5047, 0.0139], ["C", 0.0013, 0.8354, 0.0152], ["C", 0.0026, 0.3371, 0.0126], ["Si", 0.1662, 0.6667, 0.0575], ["Si", 0.3337, 0.0001, 0.0579], ["Si", 0.167, 0.1667, 0.0572], ["Si", 0.3338, 0.4998, 0.0579], ["Si", 0.4997, 0.8331, 0.0578], ["Si", 0.5005, 0.3331, 0.0574], ["Si", 0.666, 0.6668, 0.0574], ["Si", 0.8334, 0.999, 0.0579], ["Si", 0.666, 0.1675, 0.0578], ["Si", 0.8344, 0.5014, 0.0573], ["Si", 0.0004, 0.8338, 0.0578], ["Si", 0.0012, 0.3349, 0.0579], ["C", 0.1667, 0.5, 0.072], ["C", 0.3333, 0.8333, 0.072], ["C", 0.1667, 1.0, 0.072], ["C", 0.3333, 0.3333, 0.072], ["C", 0.5, 0.6667, 0.072], ["C", 0.5, 0.1667, 0.072], ["C", 0.6667, 0.5, 0.072], ["C", 0.8333, 0.8333, 0.072], ["C", 0.6667, 1.0, 0.072], ["C", 0.8333, 0.3333, 0.072], ["C", 0.0, 0.6667, 0.072], ["C", 0.0, 0.1667, 0.072], ["Si", 0.1667, 0.5, 0.1154], ["Si", 0.3333, 0.8333, 0.1154], ["Si", 0.1667, 1.0, 0.1154], ["Si", 0.3333, 0.3333, 0.1154], ["Si", 0.5, 0.6667, 0.1154], ["Si", 0.5, 0.1667, 0.1154], ["Si", 0.6667, 0.5, 0.1154], ["Si", 0.8333, 0.8333, 0.1154], ["Si", 0.6667, 1.0, 0.1154], ["Si", 0.8333, 0.3333, 0.1154], ["Si", 0.0, 0.6667, 0.1154], ["Si", 0.0, 0.1667, 0.1154], ["C", 0.1667, 0.6667, 0.1299], ["C", 0.3333, 0.0, 0.1299], ["C", 0.1667, 0.1667, 0.1299], ["C", 0.3333, 0.5, 0.1299], ["C", 0.5, 0.8333, 0.1299], ["C", 0.5, 0.3333, 0.1299], ["C", 0.6667, 0.6667, 0.1299], ["C", 0.8333, 0.0, 0.1299], ["C", 0.6667, 0.1667, 0.1299], ["C", 0.8333, 0.5, 0.1299], ["C", 0.0, 0.8333, 0.1299], ["C", 0.0, 0.3333, 0.1299], ["Si", 0.1667, 0.6667, 0.1731], ["Si", 0.3333, 0.0, 0.1731], ["Si", 0.1667, 0.1667, 0.1731], ["Si", 0.3333, 0.5, 0.1731], ["Si", 0.5, 0.8333, 0.1731], ["Si", 0.5, 0.3333, 0.1731], ["Si", 0.6667, 0.6667, 0.1731], ["Si", 0.8333, 0.0, 0.1731], ["Si", 0.6667, 0.1667, 0.1731], ["Si", 0.8333, 0.5, 0.1731], ["Si", 0.0, 0.8333, 0.1731], ["Si", 0.0, 0.3333, 0.1731], ["C", 1.0, 0.5, 0.1874], ["C", 0.1667, 0.8333, 0.1874], ["C", 0.0, 0.0, 0.1874], ["C", 0.1667, 0.3333, 0.1874], ["C", 0.3333, 0.6667, 0.1874], ["C", 0.3333, 0.1667, 0.1874], ["C", 0.5, 0.5, 0.1874], ["C", 0.6667, 0.8333, 0.1874], ["C", 0.5, 1.0, 0.1874], ["C", 0.6667, 0.3333, 0.1874], ["C", 0.8333, 0.6667, 0.1874], ["C", 0.8333, 0.1667, 0.1874], ["Si", 1.0, 0.5, 0.2308], ["Si", 0.1667, 0.8333, 0.2308], ["Si", 0.0, 0.0, 0.2308], ["Si", 0.1667, 0.3333, 0.2308], ["Si", 0.3333, 0.6667, 0.2308], ["Si", 0.3333, 0.1667, 0.2308], ["Si", 0.5, 0.5, 0.2308], ["Si", 0.6667, 0.8333, 0.2308], ["Si", 0.5, 1.0, 0.2308], ["Si", 0.6667, 0.3333, 0.2308], ["Si", 0.8333, 0.6667, 0.2308], ["Si", 0.8333, 0.1667, 0.2308], ["C", 0.1667, 0.6667, 0.2453], ["C", 0.3333, 0.0, 0.2453], ["C", 0.1667, 0.1667, 0.2453], ["C", 0.3333, 0.5, 0.2453], ["C", 0.5, 0.8333, 0.2453], ["C", 0.5, 0.3333, 0.2453], ["C", 0.6667, 0.6667, 0.2453], ["C", 0.8333, 0.0, 0.2453], ["C", 0.6667, 0.1667, 0.2453], ["C", 0.8333, 0.5, 0.2453], ["C", 0.0, 0.8333, 0.2453], ["C", 0.0, 0.3333, 0.2453], ["H", 0.1667, 0.6667, 0.2698], ["H", 0.3333, 0.0, 0.2698], ["H", 0.1667, 0.1667, 0.2698], ["H", 0.3333, 0.5, 0.2698], ["H", 0.5, 0.8333, 0.2698], ["H", 0.5, 0.3333, 0.2698], ["H", 0.6667, 0.6667, 0.2698], ["H", 0.8333, 0.0, 0.2698], ["H", 0.6667, 0.1667, 0.2698], ["H", 0.8333, 0.5, 0.2698], ["H", 0.0, 0.8333, 0.2698], ["H", 0.0, 0.3333, 0.2698], ["O", 0.5005, 0.1393, 0.8462], ["Zr", 0.5592, 0.7106, 0.7547], ["O", 0.2218, 0.2033, 0.8419], ["O", 0.1721, 0.1524, 0.9107], ["O", 0.3295, 0.1868, 0.6682], ["O", 0.0251, 0.738, 0.912], ["O", 0.1173, 0.9046, 0.8587], ["Zr", 0.9258, 0.8927, 0.7577], ["O", 0.4964, 0.0149, 0.6635], ["O", 0.6448, 0.9725, 0.831], ["O", 0.4767, 0.4926, 0.6651], ["O", 0.1178, 0.0864, 0.7744], ["O", 0.6266, 0.015, 0.7161], ["O", 0.8418, 0.1497, 0.8709], ["Zr", 0.4162, 0.8832, 0.6985], ["O", 0.6103, 0.133, 0.7865], ["O", 0.5176, 0.2311, 0.7315], ["Zr", 0.1892, 0.5107, 0.9305], ["Zr", 0.0507, 0.1644, 0.8753], ["O", 0.2747, 0.245, 0.7266], ["O", 0.4876, 0.4763, 0.9636], ["O", 0.5834, 0.0019, 0.8988], ["Zr", 0.1311, 0.9503, 0.9305], ["O", 0.9756, 0.0038, 0.6664], ["O", 0.324, 0.9402, 0.7296], ["Mg", 0.6615, 0.1743, 0.7426], ["O", 0.8897, 0.9601, 0.8982], ["O", 0.4247, 0.2602, 0.7895], ["O", 0.319, 0.99, 0.9045], ["O", 0.654, 0.837, 0.9613], ["O", 0.1805, 0.8395, 0.6672], ["O", 0.1745, 0.8512, 0.9642], ["O", 0.5326, 0.5668, 0.7885], ["O", 0.2869, 0.7107, 0.9095], ["Zr", 0.3519, 0.3206, 0.9334], ["Zr", 0.1245, 0.9967, 0.8201], ["O", 0.9524, 0.8112, 0.8003], ["O", 0.7576, 0.8526, 0.7279], ["O", 0.7962, 0.3111, 0.8309], ["O", 0.6846, 0.7284, 0.8514], ["Mg", 0.7758, 0.7989, 0.9314], ["O", 0.0499, 0.6078, 0.7189], ["O", 0.7606, 0.4965, 0.7911], ["O", 0.5007, 0.5215, 0.7227], ["Zr", 0.6141, 0.3006, 0.8116], ["Zr", 0.3124, 0.0968, 0.7527], ["O", 0.2277, 0.4164, 0.7898], ["Zr", 0.9095, 0.3671, 0.8714], ["Zr", 0.1891, 0.5491, 0.8248], ["O", 0.7357, 0.8251, 0.7841], ["Zr", 0.8238, 0.5322, 0.9305], ["O", 0.9777, 0.17, 0.7162], ["O", 0.8557, 0.6825, 0.6679], ["O", 0.6445, 0.3487, 0.6677], ["O", 0.4522, 0.7886, 0.7806], ["Zr", 0.7133, 0.9222, 0.8723], ["O", 0.1839, 0.3526, 0.9618], ["O", 0.6577, 0.8491, 0.665], ["Zr", 0.3671, 0.3848, 0.8158], ["O", 0.0537, 0.3528, 0.9017], ["O", 0.1702, 0.4429, 0.7243], ["O", 0.0107, 0.5091, 0.9594], ["O", 0.6924, 0.3688, 0.9613], ["Zr", 0.4954, 0.3419, 0.6975], ["O", 0.0629, 0.5746, 0.8608], ["O", 0.8478, 0.3511, 0.7354], ["O", 0.9411, 0.0345, 0.8358], ["O", 0.2838, 0.9756, 0.7948], ["O", 0.8919, 0.6987, 0.7428], ["O", 0.3412, 0.6671, 0.9638], ["Zr", 0.7267, 0.6631, 0.8111], ["O", 0.5856, 0.7594, 0.9032], ["O", 0.3186, 0.1524, 0.9626], ["O", 0.5, 0.9906, 0.9627], ["O", 0.4272, 0.7203, 0.7208], ["O", 0.9971, 0.5012, 0.6643], ["Zr", 0.9325, 0.543, 0.7599], ["O", 0.3387, 0.6847, 0.6657], ["Zr", 0.5352, 0.5542, 0.88], ["Zr", 0.1884, 0.7831, 0.8772], ["O", 0.1673, 0.3532, 0.6678], ["O", 0.4801, 0.328, 0.899], ["O", 0.7531, 0.3552, 0.8995], ["O", 0.8328, 0.6784, 0.9632], ["O", 0.9248, 0.1802, 0.7764], ["Zr", 0.9836, 0.3753, 0.6988], ["O", 0.0498, 0.3345, 0.8393], ["O", 0.9953, 0.9789, 0.9614], ["O", 0.0776, 0.5701, 0.7905], ["O", 0.3101, 0.7777, 0.8395], ["Zr", 0.4529, 0.93, 0.8079], ["O", 0.0799, 0.9532, 0.7214], ["O", 0.3528, 0.4879, 0.9101], ["O", 0.5733, 0.45, 0.8392], ["Mg", 0.1384, 0.1371, 0.692], ["Zr", 0.5182, 0.1558, 0.89], ["Zr", 0.8425, 0.1487, 0.8176], ["O", 0.8433, 0.1914, 0.6668], ["Zr", 0.3498, 0.5367, 0.6959], ["O", 0.3642, 0.5296, 0.8465], ["Zr", 0.0155, 0.7572, 0.6991], ["Zr", 0.1178, 0.273, 0.7549], ["O", 0.71, 0.6027, 0.9086], ["Zr", 0.7885, 0.9991, 0.6949], ["Zr", 0.4841, 0.8422, 0.9315]]}, "structure_after_r2scan": {"lattice_angstrom": [[9.228, 5.328, 0.0], [-9.228, 5.328, 0.0], [0.0, 0.0, 43.634]], "sites_fractional": [["Si", 0.9964, 0.5008, 0.6278], ["Si", 0.1659, 0.8352, 0.6285], ["Si", 0.9944, 0.0004, 0.6276], ["Si", 0.1657, 0.3405, 0.6287], ["Si", 0.3337, 0.6719, 0.6281], ["Si", 0.3319, 0.1695, 0.6287], ["Si", 0.4964, 0.4989, 0.6275], ["Si", 0.6631, 0.8361, 0.6276], ["Si", 0.4984, 0.0042, 0.6271], ["Si", 0.6631, 0.3363, 0.6295], ["Si", 0.8337, 0.6685, 0.6294], ["Si", 0.8339, 0.1712, 0.6292], ["C", 0.1653, 0.6681, 0.6142], ["C", 0.3306, 0.0028, 0.6138], ["C", 0.1646, 0.1702, 0.6151], ["C", 0.3327, 0.5041, 0.6137], ["C", 0.4981, 0.8364, 0.6131], ["C", 0.4975, 0.3338, 0.6135], ["C", 0.6655, 0.6679, 0.615], ["C", 0.8302, 0.0028, 0.6135], ["C", 0.6674, 0.1713, 0.6147], ["C", 0.8303, 0.5013, 0.6142], ["C", 0.999, 0.8352, 0.614], ["C", 0.9988, 0.3356, 0.6137], ["Si", 0.1665, 0.6668, 0.5706], ["Si", 0.3324, 0.0005, 0.5705], ["Si", 0.1664, 0.1674, 0.571], ["Si", 0.3329, 0.5006, 0.5704], ["Si", 0.4995, 0.8336, 0.5702], ["Si", 0.4996, 0.333, 0.5705], ["Si", 0.6667, 0.6667, 0.5709], ["Si", 0.8326, 0.0007, 0.5704], ["Si", 0.6673, 0.1679, 0.5709], ["Si", 0.8324, 0.4999, 0.5708], ["Si", 0.9998, 0.8333, 0.5707], ["Si", 0.9996, 0.3334, 0.5705], ["C", 0.1667, 0.5, 0.556], ["C", 0.3333, 0.8333, 0.556], ["C", 0.1667, 1.0, 0.556], ["C", 0.3333, 0.3333, 0.556], ["C", 0.5, 0.6667, 0.556], ["C", 0.5, 0.1667, 0.556], ["C", 0.6667, 0.5, 0.556], ["C", 0.8333, 0.8333, 0.556], ["C", 0.6667, 1.0, 0.556], ["C", 0.8333, 0.3333, 0.556], ["C", 0.0, 0.6667, 0.556], ["C", 0.0, 0.1667, 0.556], ["Si", 0.1667, 0.5, 0.5126], ["Si", 0.3333, 0.8333, 0.5126], ["Si", 0.1667, 1.0, 0.5126], ["Si", 0.3333, 0.3333, 0.5126], ["Si", 0.5, 0.6667, 0.5126], ["Si", 0.5, 0.1667, 0.5126], ["Si", 0.6667, 0.5, 0.5126], ["Si", 0.8333, 0.8333, 0.5126], ["Si", 0.6667, 1.0, 0.5126], ["Si", 0.8333, 0.3333, 0.5126], ["Si", 0.0, 0.6667, 0.5126], ["Si", 0.0, 0.1667, 0.5126], ["C", 0.1667, 0.6667, 0.4982], ["C", 0.3333, 0.0, 0.4982], ["C", 0.1667, 0.1667, 0.4982], ["C", 0.3333, 0.5, 0.4982], ["C", 0.5, 0.8333, 0.4982], ["C", 0.5, 0.3333, 0.4982], ["C", 0.6667, 0.6667, 0.4982], ["C", 0.8333, 0.0, 0.4982], ["C", 0.6667, 0.1667, 0.4982], ["C", 0.8333, 0.5, 0.4982], ["C", 0.0, 0.8333, 0.4982], ["C", 0.0, 0.3333, 0.4982], ["Si", 0.1667, 0.6667, 0.4549], ["Si", 0.3333, 0.0, 0.4549], ["Si", 0.1667, 0.1667, 0.4549], ["Si", 0.3333, 0.5, 0.4549], ["Si", 0.5, 0.8333, 0.4549], ["Si", 0.5, 0.3333, 0.4549], ["Si", 0.6667, 0.6667, 0.4549], ["Si", 0.8333, 0.0, 0.4549], ["Si", 0.6667, 0.1667, 0.4549], ["Si", 0.8333, 0.5, 0.4549], ["Si", 0.0, 0.8333, 0.4549], ["Si", 0.0, 0.3333, 0.4549], ["C", 1.0, 0.5, 0.4406], ["C", 0.1667, 0.8333, 0.4406], ["C", 0.0, 0.0, 0.4406], ["C", 0.1667, 0.3333, 0.4406], ["C", 0.3333, 0.6667, 0.4406], ["C", 0.3333, 0.1667, 0.4406], ["C", 0.5, 0.5, 0.4406], ["C", 0.6667, 0.8333, 0.4406], ["C", 0.5, 1.0, 0.4406], ["C", 0.6667, 0.3333, 0.4406], ["C", 0.8333, 0.6667, 0.4406], ["C", 0.8333, 0.1667, 0.4406], ["Si", 1.0, 0.5, 0.3972], ["Si", 0.1667, 0.8333, 0.3972], ["Si", 0.0, 0.0, 0.3972], ["Si", 0.1667, 0.3333, 0.3972], ["Si", 0.3333, 0.6667, 0.3972], ["Si", 0.3333, 0.1667, 0.3972], ["Si", 0.5, 0.5, 0.3972], ["Si", 0.6667, 0.8333, 0.3972], ["Si", 0.5, 1.0, 0.3972], ["Si", 0.6667, 0.3333, 0.3972], ["Si", 0.8333, 0.6667, 0.3972], ["Si", 0.8333, 0.1667, 0.3972], ["C", 0.1667, 0.6667, 0.3828], ["C", 0.3333, 0.0, 0.3828], ["C", 0.1667, 0.1667, 0.3828], ["C", 0.3333, 0.5, 0.3828], ["C", 0.5, 0.8333, 0.3828], ["C", 0.5, 0.3333, 0.3828], ["C", 0.6667, 0.6667, 0.3828], ["C", 0.8333, 0.0, 0.3828], ["C", 0.6667, 0.1667, 0.3828], ["C", 0.8333, 0.5, 0.3828], ["C", 0.0, 0.8333, 0.3828], ["C", 0.0, 0.3333, 0.3828], ["H", 0.1667, 0.6667, 0.3583], ["H", 0.3333, 0.0, 0.3583], ["H", 0.1667, 0.1667, 0.3583], ["H", 0.3333, 0.5, 0.3583], ["H", 0.5, 0.8333, 0.3583], ["H", 0.5, 0.3333, 0.3583], ["H", 0.6667, 0.6667, 0.3583], ["H", 0.8333, 0.0, 0.3583], ["H", 0.6667, 0.1667, 0.3583], ["H", 0.8333, 0.5, 0.3583], ["H", 0.0, 0.8333, 0.3583], ["H", 0.0, 0.3333, 0.3583], ["Si", 0.0036, 0.4992, 0.9972], ["Si", 0.1655, 0.8334, 0.9985], ["Si", 0.0022, 0.9968, 0.0001], ["Si", 0.1739, 0.3294, 0.9999], ["Si", 0.3351, 0.6635, 0.0004], ["Si", 0.3353, 0.1603, 0.0017], ["Si", 0.5006, 0.4943, 0.9987], ["Si", 0.6601, 0.8285, 0.9985], ["Si", 0.4968, 0.9929, 0.999], ["Si", 0.6712, 0.3365, 0.9982], ["Si", 0.8362, 0.6674, 0.9992], ["Si", 0.8337, 0.1641, 0.0069], ["C", 0.167, 0.6648, 0.013], ["C", 0.3341, 0.9948, 0.0149], ["C", 0.1677, 0.1632, 0.0149], ["C", 0.3355, 0.4973, 0.0146], ["C", 0.4994, 0.8306, 0.0148], ["C", 0.5031, 0.3305, 0.0143], ["C", 0.6671, 0.6647, 0.0131], ["C", 0.8318, 0.9959, 0.0134], ["C", 0.6661, 0.1651, 0.0129], ["C", 0.8382, 0.5004, 0.0132], ["C", 0.9998, 0.8314, 0.0149], ["C", 0.0036, 0.3319, 0.0129], ["Si", 0.1662, 0.6668, 0.0568], ["Si", 0.333, 0.9981, 0.0576], ["Si", 0.1672, 0.1661, 0.0578], ["Si", 0.3343, 0.4995, 0.0575], ["Si", 0.4992, 0.8323, 0.0576], ["Si", 0.501, 0.3335, 0.0573], ["Si", 0.6661, 0.666, 0.0568], ["Si", 0.8326, 0.9984, 0.058], ["Si", 0.6655, 0.1664, 0.0578], ["Si", 0.8347, 0.5009, 0.0569], ["Si", 0.0003, 0.8328, 0.0575], ["Si", 0.0012, 0.334, 0.0579], ["C", 0.1667, 0.5, 0.072], ["C", 0.3333, 0.8333, 0.072], ["C", 0.1667, 1.0, 0.072], ["C", 0.3333, 0.3333, 0.072], ["C", 0.5, 0.6667, 0.072], ["C", 0.5, 0.1667, 0.072], ["C", 0.6667, 0.5, 0.072], ["C", 0.8333, 0.8333, 0.072], ["C", 0.6667, 1.0, 0.072], ["C", 0.8333, 0.3333, 0.072], ["C", 0.0, 0.6667, 0.072], ["C", 0.0, 0.1667, 0.072], ["Si", 0.1667, 0.5, 0.1154], ["Si", 0.3333, 0.8333, 0.1154], ["Si", 0.1667, 1.0, 0.1154], ["Si", 0.3333, 0.3333, 0.1154], ["Si", 0.5, 0.6667, 0.1154], ["Si", 0.5, 0.1667, 0.1154], ["Si", 0.6667, 0.5, 0.1154], ["Si", 0.8333, 0.8333, 0.1154], ["Si", 0.6667, 1.0, 0.1154], ["Si", 0.8333, 0.3333, 0.1154], ["Si", 0.0, 0.6667, 0.1154], ["Si", 0.0, 0.1667, 0.1154], ["C", 0.1667, 0.6667, 0.1299], ["C", 0.3333, 0.0, 0.1299], ["C", 0.1667, 0.1667, 0.1299], ["C", 0.3333, 0.5, 0.1299], ["C", 0.5, 0.8333, 0.1299], ["C", 0.5, 0.3333, 0.1299], ["C", 0.6667, 0.6667, 0.1299], ["C", 0.8333, 0.0, 0.1299], ["C", 0.6667, 0.1667, 0.1299], ["C", 0.8333, 0.5, 0.1299], ["C", 0.0, 0.8333, 0.1299], ["C", 0.0, 0.3333, 0.1299], ["Si", 0.1667, 0.6667, 0.1731], ["Si", 0.3333, 0.0, 0.1731], ["Si", 0.1667, 0.1667, 0.1731], ["Si", 0.3333, 0.5, 0.1731], ["Si", 0.5, 0.8333, 0.1731], ["Si", 0.5, 0.3333, 0.1731], ["Si", 0.6667, 0.6667, 0.1731], ["Si", 0.8333, 0.0, 0.1731], ["Si", 0.6667, 0.1667, 0.1731], ["Si", 0.8333, 0.5, 0.1731], ["Si", 0.0, 0.8333, 0.1731], ["Si", 0.0, 0.3333, 0.1731], ["C", 1.0, 0.5, 0.1874], ["C", 0.1667, 0.8333, 0.1874], ["C", 0.0, 0.0, 0.1874], ["C", 0.1667, 0.3333, 0.1874], ["C", 0.3333, 0.6667, 0.1874], ["C", 0.3333, 0.1667, 0.1874], ["C", 0.5, 0.5, 0.1874], ["C", 0.6667, 0.8333, 0.1874], ["C", 0.5, 1.0, 0.1874], ["C", 0.6667, 0.3333, 0.1874], ["C", 0.8333, 0.6667, 0.1874], ["C", 0.8333, 0.1667, 0.1874], ["Si", 1.0, 0.5, 0.2308], ["Si", 0.1667, 0.8333, 0.2308], ["Si", 0.0, 0.0, 0.2308], ["Si", 0.1667, 0.3333, 0.2308], ["Si", 0.3333, 0.6667, 0.2308], ["Si", 0.3333, 0.1667, 0.2308], ["Si", 0.5, 0.5, 0.2308], ["Si", 0.6667, 0.8333, 0.2308], ["Si", 0.5, 1.0, 0.2308], ["Si", 0.6667, 0.3333, 0.2308], ["Si", 0.8333, 0.6667, 0.2308], ["Si", 0.8333, 0.1667, 0.2308], ["C", 0.1667, 0.6667, 0.2453], ["C", 0.3333, 0.0, 0.2453], ["C", 0.1667, 0.1667, 0.2453], ["C", 0.3333, 0.5, 0.2453], ["C", 0.5, 0.8333, 0.2453], ["C", 0.5, 0.3333, 0.2453], ["C", 0.6667, 0.6667, 0.2453], ["C", 0.8333, 0.0, 0.2453], ["C", 0.6667, 0.1667, 0.2453], ["C", 0.8333, 0.5, 0.2453], ["C", 0.0, 0.8333, 0.2453], ["C", 0.0, 0.3333, 0.2453], ["H", 0.1667, 0.6667, 0.2698], ["H", 0.3333, 0.0, 0.2698], ["H", 0.1667, 0.1667, 0.2698], ["H", 0.3333, 0.5, 0.2698], ["H", 0.5, 0.8333, 0.2698], ["H", 0.5, 0.3333, 0.2698], ["H", 0.6667, 0.6667, 0.2698], ["H", 0.8333, 0.0, 0.2698], ["H", 0.6667, 0.1667, 0.2698], ["H", 0.8333, 0.5, 0.2698], ["H", 0.0, 0.8333, 0.2698], ["H", 0.0, 0.3333, 0.2698], ["O", 0.5261, 0.1084, 0.8468], ["Zr", 0.5739, 0.6857, 0.7553], ["O", 0.2547, 0.183, 0.8395], ["O", 0.1708, 0.1142, 0.9097], ["O", 0.3312, 0.1769, 0.667], ["O", 0.0141, 0.6829, 0.9096], ["O", 0.1433, 0.8893, 0.8614], ["Zr", 0.9384, 0.8629, 0.758], ["O", 0.4904, 0.0047, 0.6639], ["O", 0.669, 0.9399, 0.8332], ["O", 0.4793, 0.4816, 0.6651], ["O", 0.1436, 0.0497, 0.7734], ["O", 0.6484, 0.0041, 0.7158], ["O", 0.8806, 0.1171, 0.8716], ["Zr", 0.4448, 0.8765, 0.6992], ["O", 0.6129, 0.0997, 0.7857], ["O", 0.5409, 0.2168, 0.7302], ["Zr", 0.1917, 0.4835, 0.9318], ["Zr", 0.1037, 0.176, 0.8707], ["O", 0.2849, 0.2024, 0.7268], ["O", 0.4975, 0.4797, 0.9615], ["O", 0.6294, 0.991, 0.9015], ["Zr", 0.0544, 0.906, 0.9293], ["O", 0.9807, 0.9976, 0.6649], ["O", 0.3373, 0.9219, 0.7294], ["Mg", 0.6818, 0.1582, 0.7431], ["O", 0.8691, 0.8696, 0.9075], ["O", 0.4573, 0.2406, 0.7894], ["O", 0.3608, 0.9357, 0.9033], ["O", 0.6442, 0.8238, 0.9613], ["O", 0.165, 0.8297, 0.6662], ["O", 0.1537, 0.8428, 0.9618], ["O", 0.5576, 0.5373, 0.7874], ["O", 0.2892, 0.6675, 0.9073], ["Zr", 0.3626, 0.2935, 0.9333], ["Zr", 0.1469, 0.9637, 0.8205], ["O", 0.9722, 0.7813, 0.801], ["O", 0.7649, 0.8311, 0.729], ["O", 0.8182, 0.264, 0.8291], ["O", 0.7009, 0.7017, 0.8526], ["Mg", 0.6983, 0.7062, 0.9358], ["O", 0.061, 0.5776, 0.7187], ["O", 0.7861, 0.4674, 0.7941], ["O", 0.501, 0.4954, 0.723], ["Zr", 0.6368, 0.2705, 0.8136], ["Zr", 0.3493, 0.0798, 0.7557], ["O", 0.2429, 0.3818, 0.7874], ["Zr", 0.9245, 0.3365, 0.8702], ["Zr", 0.2104, 0.5325, 0.8239], ["O", 0.7519, 0.7936, 0.7853], ["Zr", 0.8274, 0.5025, 0.9294], ["O", 0.9959, 0.1519, 0.7148], ["O", 0.8472, 0.67, 0.6669], ["O", 0.6464, 0.34, 0.667], ["O", 0.466, 0.7541, 0.7838], ["Zr", 0.7345, 0.8913, 0.8772], ["O", 0.1896, 0.3335, 0.9623], ["O", 0.66, 0.8456, 0.6651], ["Zr", 0.3911, 0.3648, 0.8124], ["O", 0.0654, 0.335, 0.9012], ["O", 0.1854, 0.4162, 0.7247], ["O", 0.0107, 0.4885, 0.9591], ["O", 0.6906, 0.3513, 0.9612], ["Zr", 0.4979, 0.3215, 0.6978], ["O", 0.069, 0.543, 0.8571], ["O", 0.8723, 0.3249, 0.7378], ["O", 0.9793, 0.0094, 0.8378], ["O", 0.3091, 0.9495, 0.7968], ["O", 0.8938, 0.662, 0.7431], ["O", 0.3376, 0.6573, 0.9629], ["Zr", 0.7472, 0.6346, 0.8124], ["O", 0.5691, 0.7212, 0.9024], ["O", 0.3325, 0.1508, 0.9649], ["O", 0.4957, 0.9799, 0.9621], ["O", 0.4464, 0.7069, 0.7217], ["O", 0.9897, 0.4956, 0.6653], ["Zr", 0.9514, 0.5181, 0.7604], ["O", 0.3457, 0.6805, 0.6664], ["Zr", 0.5357, 0.5251, 0.878], ["Zr", 0.189, 0.747, 0.8792], ["O", 0.1702, 0.364, 0.6667], ["O", 0.4788, 0.2768, 0.8999], ["O", 0.7707, 0.3312, 0.898], ["O", 0.8386, 0.6703, 0.9612], ["O", 0.9393, 0.1135, 0.7761], ["Zr", 0.0006, 0.3617, 0.6979], ["O", 0.0787, 0.3121, 0.8388], ["O", 0.9968, 0.9909, 0.9633], ["O", 0.1057, 0.5501, 0.7888], ["O", 0.3209, 0.7498, 0.8404], ["Zr", 0.4745, 0.9022, 0.8111], ["O", 0.0554, 0.9057, 0.7176], ["O", 0.3446, 0.4401, 0.9064], ["O", 0.5904, 0.4227, 0.8394], ["Mg", 0.1485, 0.0836, 0.6924], ["Zr", 0.5374, 0.1238, 0.8912], ["Zr", 0.866, 0.1018, 0.8183], ["O", 0.8501, 0.1799, 0.6673], ["Zr", 0.3581, 0.5274, 0.6958], ["O", 0.3829, 0.5057, 0.8434], ["Zr", 0.0053, 0.7128, 0.6967], ["Zr", 0.1317, 0.2363, 0.753], ["O", 0.691, 0.5505, 0.909], ["Zr", 0.809, 0.9802, 0.6953], ["Zr", 0.4737, 0.8332, 0.9295]]}, "definitions": "The barrier for holes is the channel's valence edge less the insulator's, and that for electrons is the insulator's conduction edge less the channel's. By our own rule, the glass's valence edge passes over one filled level for every 20 anions, which in oxides usually puts it 0.2 to 0.7 eV under the highest, and with nitrogen can put it further. Its conduction edge passes over up to as many empty levels that are spread over fewer than ten atoms.", "run_times": ["r²SCAN and HSE06 on the channel's crystal (8 atoms): 8 s on 16 vCPUs (Intel Xeon).", "melt, quench and vibrations of the glass with PET-MAD, 6 runs (104 atoms): 2,527 to 2,628 s each on 4 vCPUs (AMD EPYC).", "r²SCAN relaxation of the glass in the DFT code, 6 runs (104 atoms): 164 to 568 s each on 16 vCPUs (AMD EPYC).", "levels of the glass in the DFT code, once with HSE06 and twice with dielectric-dependent PBE0, 6 runs (104 atoms): 197 to 679 s each on 16 vCPUs (AMD EPYC, Intel Xeon).", "melt and quench of the insulator on the channel with PET-MAD, 10 runs (273 atoms): 1,093 to 2,692 s each on 16 vCPUs (AMD EPYC).", "r²SCAN relaxation of the stack in the DFT code, 10 runs (369 atoms): 146 to 376 s each on 16 vCPUs (AMD EPYC, Intel Xeon)."]}